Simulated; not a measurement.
{"formula": "LiPuO3", "space_group": "Pnma", "property": "refractive index and optical absorption", "method": {"name": "r²SCAN by independent particles, moved to HSE06's gap, without excitons, local fields, phonons or spin–orbit coupling", "program": "dft", "known_error": "We have no test on magnets, and in our tests on 54 other crystals with direct gaps over 1.2 eV, it missed the refractive index measured below the gap by 3% on average."}, "notes": ["Spin–orbit coupling, which is left out, splits a partly filled f shell, and may change the gap and this spectrum markedly.", "The onsets share the error of HSE06's gap. We have no test on such magnets, and in our tests on four magnetic dioxides of actinides HSE06 missed the measured gap by 0.3 eV on average.", "The remaining notes are on the crystal's structure and ground state.", "A partly filled 5f shell has several states in r²SCAN, and a calculation can end in one that is up to 0.1 eV per atom above the lowest, with another gap and another ranking of the magnetic orders.", "r²SCAN puts the filled 5f levels of plutonium too high and the empty ones too low, so the real gap may be much wider than r²SCAN's, as it was by 1.5 to 2 eV in our tests of three dioxides.", "r²SCAN can choose the wrong magnetic order, or give one to a crystal that really has none."], "caution": "Some of these results are doubtful; see the notes after them.", "values": {"refractive_index_at_long_wavelengths": 2.35, "electronic_permittivity": 5.54, "refractive_index_at_589_nm": 2.63, "refractive_index_at_589_nm_by_polarisation": {"along a": 2.69, "along b": 2.65, "along c": 2.55}, "birefringence_at_long_wavelengths": 0.127, "birefringence_at_589_nm": 0.141, "abbe_number": null, "onset_of_direct_absorption_at_1_per_μm_eV": 2.31, "onset_above_band_gap_eV": 0.31, "onset_of_direct_absorption_at_10_per_μm_eV": 2.76, "direct_absorption_at_589_nm_per_μm": 0.22, "efficiency_of_an_ideal_solar_cell_0.5_μm_thick_by_direct_absorption_percent": 15.7}, "structure": {"cell": {"a": 5.734, "b": 8.053, "c": 5.452}, "sites": [["Li", "4c", -0.0358, 0.25, 0.4898], ["Pu", "4a", 0, 0, 0], ["O", "4c", 0.4505, 0.25, 0.3703], ["O", "8d", 0.1923, 0.5692, 0.3374]], "relaxed_in": "r²SCAN", "starting_structure": "a calculated one from the Open Quantum Materials Database"}, "ground_state": {"method": "r²SCAN", "program": "dft", "energy_above_hull_meV_per_atom": 92, "magnetic_order": "ferromagnetic"}, "notes_on_the_results": {"notes": ["Every transition is moved up by 1.44 eV, which makes the least direct gap 2.00 eV, as in HSE06. That is also its band gap.", "The transition across r²SCAN's least direct gap, at Γ, is forbidden or nearly so: its Kane energy 2|p|²/m is under 0.01 eV. No transition at that point up to 3.0 eV higher has a mean Kane energy of 1 eV.", "Direct absorption that is under 1 per μm, but can still matter in a thick piece, begins at the least direct gap of 2.00 eV.", "Some polarisation reaches 1 per μm at 2.28 eV, and at 2.36 eV all of them do, a spread of 0.08 eV. By axis, it is first reached at 2.30 eV along a, 2.36 eV along b and 2.28 eV along c.", "Up to 9 eV, the mean ε₂, smoothed by 0.1 eV, has peaks of 5.1 at 3.3 eV and 6.2 at 6.9 eV.", "Light of 589 nm lies above the direct gap, so the index there is the real part of a complex one, which we haven't tested and which can change fast with the wavelength. The mean index rises by 0.2712 from 656 to 486 nm, for an Abbe number of 6.0, which doesn't count, since the crystal absorbs at or near those wavelengths.", "Sunlight (AM1.5G) offers 14.6 mA/cm² above the band gap of 2.00 eV, of which a film 500 nm thick on a mirror, with no reflection at its front, absorbs 10.1. With only the radiative loss of a perfect absorber with that gap, a film's efficiency would be 15.7%. That is as uncertain as the absorption near the edge.", "The shift exceeds the gap that it corrects, so the strength of the absorption near the edge is uncertain. Where that absorption is strong, the index is uncertain too, even at long wavelengths. In a magnet one shift for all transitions is crude, and those within an ion's own shell, which colour many such crystals, are missing. With Pu, spin–orbit coupling could lower the edge by anything from almost nothing to about 1.2 eV, and no value from this spectrum is corrected for that. If p, d or f levels of Pu form a band edge, spin–orbit coupling mixes them, which can brighten a weak or forbidden transition, though not one that parity forbids, and can shrink the spread between polarisations. r²SCAN misplaces the f levels of Pu, so the transitions from or to them are unreliable.", "The remaining notes are on the crystal's structure and ground state.", "Another structure of this formula, one built by analogy with a form of LiUO₃, in space group R3c, lies 19 meV per atom below the crystal.", "The ground state's moments on plutonium are the spins alone, without the orbital moments that spin–orbit coupling brings. The real moments on plutonium, and their order, may be quite different, or they may vanish.", "The gap depends on the magnetic order: on the k-points of the final runs in r²SCAN, an order with opposed spins at +17.2 meV per Pu has a gap about 0.4 eV wider than the given order's."]}, "run_times": {"this_property": ["HSE06 single point with band energies, 2 runs (20 atoms, 36 k-points, bands at 7 k-points, spin-polarised): 5.0 to 6.1 min each on 16 vCPUs (AMD EPYC).", "PBEsol+U single point, 2 runs (20 atoms, 12 k-points, spin-polarised): 12 to 23 s each on 4 vCPUs (Intel Xeon).", "PBEsol+U search for the lowest filling of the orbitals (20 atoms, 12 k-points, spin-polarised, light settings): 86 s on 4 vCPUs (Intel Xeon).", "r²SCAN single point with independent-particle optics, 2 runs (20 atoms, 192 k-points, spin-polarised): 96 s (1 k-point for the optics, 74 empty bands) and 8.3 min (105 empty bands, k·p interpolation between the k-points) on 16 vCPUs (AMD EPYC).", "Together these used 5.7 vCPU-hours."]}}